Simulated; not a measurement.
{"formula": "AlRu2O6", "space_group": "P321", "property": "magnetic ground state among collinear orders", "method": {"name": "r²SCAN", "program": "dft", "known_error": "On oxides and halides that come out as metals without a U in our tests, it told rightly whether a magnet has a net moment or is an antiferromagnet in 25 of 44, and gave moments to 32 of 38 that have no magnetic order. Its competing phases and elements may have used one too. Put on one zero, their energies agreed within 0.13 meV per atom in nine of ten, but about one magnetic run in fifty ended in another state."}, "notes": ["The moments are spins alone, and a site's is that within a sphere whose radius is about 0.4 of its atom's shortest bond. That holds only a third to three quarters of a 4d or 5d ion's spin.", "A label such as Ru1 counts that element's sites, in the structure's order.", "Without a U, r²SCAN can turn an insulating oxide or halide with moments into a metal.", "r²SCAN can give a metal moments that are too large, or that the real one lacks, and can choose the wrong order."], "caution": "Some of these results are doubtful; see the notes after them.", "values": {"magnetic_order": "antiferromagnetic", "kind_of_order_is_decided_in_this_method": false, "net_moment_μB_per_formula_unit": 0.0, "site_moments_μB": {"Ru1": [1.15, -1.15, 1.06, -1.06], "Ru2": [1.23, -1.23, 1.11, -1.11], "O1": [0.17, -0.17, 0.04, -0.04], "O2": [0.17, -0.17, 0.08, -0.08, 0.01, -0.01], "O3": [0.18, -0.18, 0.11, -0.11, 0.0]}, "list_of_orders": [{"order": "the ground state's order (spins opposed in 2/3 of the Ru1–Ru2 pairs at 3.56 Å, 2/3 of the Ru2–Ru2 pairs at 4.64 Å and 2/3 of the Ru1–Ru1 pairs at 4.76 Å)", "energy_meV_per_magnetic_atom": -109}, {"order": "spins opposed in 7/9 of the Ru1–Ru2 pairs at 3.56 Å, none of the Ru2–Ru2 pairs at 4.64 Å and 2/3 of the Ru1–Ru1 pairs at 4.76 Å", "energy_meV_per_magnetic_atom": -107}, {"order": "spins opposed in all of the Ru1–Ru2 pairs at 3.56 Å, none of the Ru2–Ru2 pairs at 4.64 Å and none of the Ru1–Ru1 pairs at 4.76 Å", "energy_meV_per_magnetic_atom": -105}, {"order": "parallel spins", "energy_meV_per_magnetic_atom": 0}]}, "structure": {"cell": {"a": 8.418, "c": 4.316}, "sites": [["Al", "1a", 0, 0, 0], ["Al", "2d", "1/3", "2/3", 0.4921], ["Ru", "3e", 0.3466, 0, 0], ["Ru", "3f", 0.6806, 0, 0.5], ["O", "6g", 0.1031, 0.2174, 0.2305], ["O", "6g", 0.1169, 0.5702, 0.256], ["O", "6g", 0.2176, 0.4492, 0.7278]], "relaxed_in": "r²SCAN", "starting_structure": "a calculated one from the Alexandria database"}, "ground_state": {"method": "r²SCAN", "program": "dft", "energy_above_hull_meV_per_atom": 23}, "notes_on_the_results": {"notes": ["By their coarse meshes of k-points, the list's energies can be several meV off.", "The magnetic order is undecided, since the lowest states are too close to rank with confidence. One of them has a net moment of 0.4 μB per formula unit, and the values are for another. Spins are opposed in 2/3 of the Ru1–Ru2 pairs at 3.54 Å and in none of the Ru1–Ru1 pairs at 4.32 Å. The spins form alternating (100) layers, 2.4 Å apart.", "This is the lowest state found from 17 collinear starts. The list's distances and energies, per Ru, are from rougher runs with fewer k-points, on the structure relaxed from parallel spins. With the two compared states relaxed and with the full k-points, this state lies 123 meV per Ru below parallel spins. The list leaves out further states, from −94 up.", "In its magnetic order, a distortion strains the crystal by up to 0.7% and shifts atoms by up to 0.02 Å, which is averaged out in the structure that is given. Before that averaging, 1/3 of Ru1 has 6 O (2 at 1.96, 2 at 1.98 and 2 at 1.99 Å) and 2/3 has 6 O at 1.95 to 2.00 Å; 1/3 of Ru2 has 6 O (2 at 1.94, 2 at 1.96 and 2 at 1.97 Å) and 2/3 has 6 O at 1.94 to 1.98 Å.", "The ground state leaves out spin–orbit coupling, which is strong on Ru, and can change or remove the moments, and with them the order and any gap."]}}